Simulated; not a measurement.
{"formula": "ThBiSb", "space_group": "P4/nmm", "property": "optical response and colour of a metal", "method": {"name": "r²SCAN+rVV10", "program": "dft", "known_error": "In our tests on 21 metals, its reflectance near 633 nm missed the measured one by 4 percentage points in the median, but by 19 to 28 in copper, TiN and AuAl₂, and in an earlier test by 38 in VN."}, "notes": ["The spectrum is that of independent particles, without local fields or spin–orbit coupling. The free electrons' damping isn't calculated, but taken as 0.1 eV. The transitions between bands are smeared by 0.1 eV, and their lifetimes, which would smooth peaks and dips, are left out.", "A reflectance is a flat surface's at normal incidence, and the colour is that of its mirror reflection in daylight. They and ε are means over polarisations. The film is free-standing and has that mean ε, and the sunlight is AM1.5G. The sphere is far smaller than the wavelength, and a value for a range is a mean over photon energy.", "The lowest plasmon is taken as the first energy at which ε₁ rises through zero with an ε₂ under 2, or under 5 if that zero is sharp. The strongest peak of energy loss can lie far higher. Over 8 eV ε₁ often grazes zero, so the plasmon can be many eV wide, and another zero could have counted. Its energy hasn't been tested against measurement."], "values": {"unscreened_plasma_energy_of_free_electrons_eV": 4.77, "least_unscreened_plasma_energy_over_polarisations_eV": 3.2, "polarisation_of_plasmon_and_onset": "across c", "lowest_plasmon_eV": 15.02, "interband_onset_eV": null, "reflectance_percent": {"450 nm": 51, "550 nm": 51, "633 nm": 44, "650 nm": 43}, "permittivity_at_633_nm": {"ε1": 12, "ε2": 14}, "interband_ε2": {"0.5 eV": 31, "0.75 eV": 28, "1 eV": 22, "1.25 eV": 11, "1.5 eV": 8.3, "2 eV": 14, "3 eV": 18, "5 eV": 11}, "colour_CIELAB": {"L*": 76, "a*": -6, "b*": -2, "C*": 6}, "sunlight_absorbed_by_an_opaque_piece_percent": 46, "daylight_through_a_10_nm_film_percent": 21, "width_of_hyperbolic_range_eV": 0.0, "absorption_of_a_small_sphere_in_water_um2_per_um3": {"400 to 700 nm": 12, "700 to 1350 nm": 7.7}, "mean_interband_ε2_from_800_to_2500_nm": 20}, "structure": {"origin_choice": 2, "cell": {"a": 4.475, "c": 9.198}, "sites": [["Th", "2c", 0.25, 0.25, 0.288], ["Bi", "2a", 0.75, 0.25, 0], ["Sb", "2c", 0.25, 0.25, 0.639]], "relaxed_in": "r²SCAN+rVV10", "starting_structure": "a calculated one from the Alexandria database"}, "ground_state": {"method": "r²SCAN+rVV10", "program": "dft", "energy_above_hull_meV_per_atom": 0, "magnetic_order": "none"}, "notes_on_the_results": {"notes": ["The free electrons' plasma energy is 4.77 eV (5.4 across c and 3.2 along c). The plasmon is given for light polarised across c, where the crystal conducts best. That polarisation's ε₁ first rises through zero at 1.57 eV, but with an ε₂ of 9.3 that is too damped to count as a plasmon. The lowest zero that is sharp, or has little loss, is the plasmon at 15.02 eV.", "Up to 8 eV, the mean ε₂ of the transitions between bands has a local peak of 25 at 2.4 eV. For light polarised across c, the ε₂ of the transitions between bands is already over 1 at 0.3 eV, the lowest energy that is looked at, so no onset is given. A clear window, in which it stays under 1 just above the plasmon, is looked for only where the plasmon lies under 5 eV.", "At 633 nm, depending on the polarisation, it reflects 42% across c and 47% along c, a contrast of 5 points.", "Between 0.5 and 5 eV, a small sphere of it in water absorbs with its most prominent peak at 1.50 eV, where its cross-section for each volume is 13 μm² per μm³ and ε is −2.8 + 9.0i for the polarisation that absorbs most. By 5 eV that cross-section has risen further, to 47. The sphere's plasmon needs ε₁ near −3.5 and a small ε₂.", "From 0.67 eV to 1.57 eV, ε₁ is negative for one polarisation and positive for another, and that is the widest of several such stretches. But to count as hyperbolic it has to be larger in size than ε₂ in both, and no such range is 0.05 eV wide. Within that stretch it comes nearest at 1.33 eV, where ε is −11 + 10i across c and 9.0 + 9.1i along c."]}, "run_times": {"this_property": ["r²SCAN+rVV10 single point with independent-particle optics (6 atoms, 384 k-points, 192-point k-mesh for the optics, 118 bands, k·p interpolation between the k-points): 2.1 min on 4 vCPUs (Intel Xeon)."]}}